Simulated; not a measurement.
{"formula": "Sc2AuAl", "space_group": "P4/mmm", "property": "orbital make-up of the electronic states", "method": {"name": "r²SCAN, with Löwdin's projections of the states", "program": "our DFT code", "known_error": "In our tests on 61 crystals, our DFT code and VASP agreed within 0.05 eV on a centre and 1 point on a share nine times in ten, but another choice of orbitals often changes a share by 10 to 60% of itself, and typically moves a centre by 0.1 eV, or by 0.3 for an early metal's d and 0.7 for a metal's p."}, "notes": ["Our DFT code projects the states on free atoms' orbitals, made orthogonal by Löwdin's method, and our own script averages over energy, so counts and shares are approximate.", "A shell's centre is the mean energy of the middle 80% of its filled states, over all its element's atoms, and its marks are the means around their 10% and 90% points. Its count includes its share of the bonds, so a formally empty shell has one too.", "Energies are from the Fermi level, and states are counted down to −12 eV, or −17 for Sc 3d and Al 3p. A shell may have gaps between its marks, so its centre is a mean and needn't be a level. Weight in a distant band can pull a mark far out, and the centre too.", "Densities of states are of both spins, and are converged to about 5%, except beside narrow peaks and in dips. Those at the Fermi level are averaged over about 0.1 eV, so beside a steep edge they take in its tail.", "The rest of the states lies in shells that aren't named, such as most elements' outer s, or in no orbital, as between the atoms. Most metals' empty p shells aren't projected on, so their neighbours' counts and shares take in part of that weight.", "The d shell of Sc is wide enough to take in part of the neighbours' states, so its weight in the filled states and at the Fermi level can be too high.", "These states are calculated without spin–orbit coupling, which would split Au 5d."], "values": {"filled_shells": {"Sc 3d": {"electrons_per_atom": 1.9, "centre_eV": -2.13, "lower_mark_eV": -5.5, "upper_mark_eV": -0.3}, "Au 5d": {"electrons_per_atom": 9.6, "centre_eV": -5.25, "lower_mark_eV": -6.0, "upper_mark_eV": -4.1}, "Al 3p": {"electrons_per_atom": 2.6, "centre_eV": -2.51, "lower_mark_eV": -5.8, "upper_mark_eV": -0.7}}, "states_at_the_fermi_level_per_eV_per_atom": 0.51, "mean_states_per_eV_per_atom_in_ranges_from_the_fermi_level": {"−1.5 to 0 eV": 0.54, "−0.3 to 0 eV": 0.55, "0 to 0.3 eV": 0.61, "0 to 1.5 eV": 1.14}, "shares_at_the_fermi_level_percent": {"Sc 3d": 67, "Al 3p": 12, "Au 5d": 5, "the rest": 15}, "states_at_the_fermi_level_per_eV_per_atom_of_its_element": {"Sc 3d": 0.68, "Au 5d": 0.11, "Al 3p": 0.25}}, "structure": {"cell": {"a": 3.32, "c": 7.084}, "sites": [["Sc", "2g", 0, 0, 0.2432], ["Au", "1c", 0.5, 0.5, 0], ["Al", "1d", 0.5, 0.5, 0.5]], "relaxed_in": "r²SCAN", "starting_structure": "a calculated one from the Alexandria database"}, "ground_state": {"method": "r²SCAN", "program": "our DFT code", "energy_above_hull_meV_per_atom": 47, "magnetic_order": "none"}, "notes_on_the_results": {"notes": ["Within 1.5 eV of the Fermi level the density of states, per eV and atom and averaged over about 0.1 eV, is highest (1.93) at +1.15 eV. Within 1.5 eV of the Fermi level it is lowest (0.48) at −0.70 eV."]}, "run_times": {"this_property": ["Our DFT code, r²SCAN single point with density of states (4 atoms, 605 k-points, 4,000-point k-mesh for the density of states): 39 s on 4 vCPUs (Intel Xeon)."]}}